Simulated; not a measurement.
{"formula": "CrRh3", "space_group": "P6_3/mmc", "property": "magnetic ground state among collinear orders", "method": {"name": "r²SCAN", "program": "dft", "known_error": "On metals of V to Ni other than oxides and halides in our tests, it told rightly whether a magnet has a net moment or is an antiferromagnet in 82 of 96, made strong magnets' net moments 14% too large on average, and gave moments to 13 of 22 that have no magnetic order. Its competing phases and elements may have used any of our builds. Put on one zero, their energies agreed within 0.13 meV per atom in nine of ten, but about one magnetic run in fifty ended in another state."}, "notes": ["The moments are spins alone, and a site's is that within a sphere whose radius is about 0.4 of its atom's shortest bond.", "r²SCAN puts the magnetic metals Cr, Fe and Co too low in energy beside many of their compounds, so one that has been made can seem unstable, most of all where that element is among its competing phases.", "Plain r²SCAN's moments in the antiferromagnetic metals that we tested were about right where the measured ones are large, but 1 to 2 μB too high where those are about 2 μB or less. Plain r²SCAN also gives moments, small or large, to many metals that have no magnetic order."], "caution": "Some of these results are doubtful; see the notes after them.", "values": {"magnetic_order": "antiferromagnetic", "kind_of_order_is_decided_in_this_method": true, "net_moment_μB_per_formula_unit": 0.0, "site_moments_μB": {"Cr": [2.55, -2.55]}, "list_of_orders": [{"order": "the ground state's order (spins opposed in half of the Cr–Cr pairs at 3.79 Å and none at 5.41 Å)", "energy_meV_per_magnetic_atom": -13.3}, {"order": "parallel spins", "energy_meV_per_magnetic_atom": 0}, {"order": "spins opposed in all of the Cr–Cr pairs at 3.79 Å and none at 5.41 Å", "energy_meV_per_magnetic_atom": 13.8}, {"order": "spins opposed in half of the Cr–Cr pairs at 3.79 Å and 2/3 at 5.41 Å", "energy_meV_per_magnetic_atom": 52}]}, "structure": {"cell": {"a": 5.39, "c": 4.294}, "sites": [["Cr", "2c", "1/3", "2/3", 0.25], ["Rh", "6h", 0.8319, 0.6638, 0.25]], "relaxed_in": "r²SCAN", "starting_structure": "a calculated one from the Alexandria database"}, "ground_state": {"method": "r²SCAN", "program": "dft", "energy_above_hull_meV_per_atom": 25}, "notes_on_the_results": {"notes": ["By their coarse meshes of k-points, the list's energies can be several meV off.", "The crystal lies 25 meV per atom above another structure of this formula, one from the Materials Project in space group Pm-3m.", "Spins are opposed in half of the Cr–Cr pairs at 3.78 Å and in all at 4.29 Å. The spins form (001) layers 2.1 Å apart, two up and two down.", "This is the lowest state found from eight collinear starts. The list's distances and energies, per Cr, are from rougher runs with fewer k-points, on the structure relaxed from parallel spins. With the two compared states relaxed and with the full k-points, this state lies 28 meV per Cr below parallel spins. The list leaves out further states, from +65 up.", "In its magnetic order, a distortion shifts atoms by up to 0.02 Å, which is averaged out in the structure that is given."]}}